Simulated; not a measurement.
{"formula": "Zr6SnN", "space_group": "R-3", "property": "relaxed structure and formation energy", "method": {"name": "r²SCAN", "program": "dft", "known_error": "On alloys and other crystals with few anions or none in our tests, it missed measured formation enthalpies by 0.05 eV per atom and volumes by 1.5% on average. Its competing phases and elements may have used any of our builds. Put on one zero, their energies agreed within 0.13 meV per atom in nine of ten, but about one magnetic run in fifty ended in another state."}, "notes": ["A learned potential took the relaxation's first steps, and DFT finished it. No distortion of lower symmetry was looked for, except any that an order of spins or orbitals brings, so the crystal may be unstable against one.", "The values with spin–orbit coupling rest on a further run, with no atom moved. All the others leave it out.", "The hull is built from a list of measured and predicted phases of these elements, in the same method. Most of those were relaxed by a learned potential and then loosely by DFT, which in a few left the potential's cell as it was.", "In our tests the cohesive energies of 22 transition metals missed by 0.4 eV per atom on average, and a compound carries its elements' errors in proportion.", "The states at the Fermi level are averaged over about 0.1 eV.", "The formation energy is relative to ω-Zr (lower in r²SCAN than its usual form), grey Sn and N₂ molecules.", "Our list of phases has no other structure of this formula, so none was compared."], "values": {"formation_energy_eV_per_atom": -0.679, "energy_above_hull_meV_per_atom": 51, "cohesive_energy_eV_per_atom": 5.95, "band_gap_eV": 0.0, "states_at_fermi_level_per_eV_per_atom": 0.51, "unenhanced_sommerfeld_coefficient_mJ_per_K2_per_mol_of_atoms": 1.21, "density_g_per_cm3": 6.86, "volume_Å3_per_atom": 20.56, "magnetic_order": "none", "formation_energy_with_spin_orbit_eV_per_atom": -0.68, "band_gap_with_spin_orbit_eV": 0.0, "states_at_fermi_level_with_spin_orbit_per_eV_per_atom": 0.51, "dimensions_of_bonding": 3, "is_polar": false, "nearest_neighbours_Å": {"Zr–N": 2.25, "Zr–Sn": 3.12}, "neighbours": {"Zr": "1 N at 2.25 Å, 9 Zr at 3.05 to 3.35 Å and 2 Sn at 3.12 and 3.26 Å", "Sn": "12 Zr (6 at 3.12 and 6 at 3.26 Å) [cuboctahedron]", "N": "6 Zr at 2.25 Å [NZr₆ octahedron, angles 85 to 95°]"}, "lowest_mixture_of_other_formulas": [{"formula": "Zr4N", "space_group": "Cmce", "share_of_atoms": 0.625, "formation_energy_eV_per_atom": -0.83, "structure_is_from": "Alexandria"}, {"formula": "Zr5Sn3", "space_group": "P6_3/mcm", "share_of_atoms": 0.333, "formation_energy_eV_per_atom": -0.633, "structure_is_from": "the Materials Project"}, {"formula": "Zr", "share_of_atoms": 0.042}], "energy_above_that_mixture_meV_per_atom": 51}, "structure": {"cell": {"a": 8.636, "c": 7.64}, "sites": [["Zr", "18f", 0.0873, 0.2521, 0.655], ["Sn", "3a", 0, 0, 0], ["N", "3b", 0, 0, 0.5]], "relaxed_in": "r²SCAN", "before_relaxation": {"source": "a calculated one from the Alexandria database", "space_group": "R-3", "cell": {"a": 8.641, "c": 7.694}, "sites": [["Zr", "18f", 0.0811, 0.2511, 0.6568], ["Sn", "3a", 0, 0, 0], ["N", "3b", 0, 0, 0.5]]}}, "notes_on_the_results": {"notes": ["No lower state came from starting with parallel spins."]}, "run_times": {"relaxation_and_ground_state": ["The learned potential PET-MAD, first guess at the structure, which DFT may not use (8 atoms): 14 s on 4 vCPUs (AMD EPYC).", "r²SCAN single point, 5 runs (8 atoms): from 10 s (176 k-points, light settings) to 18 s (540 k-points) on 4 vCPUs (AMD EPYC), summing to 66 s.", "r²SCAN relaxation (8 atoms, 275 k-points, 6 steps): 11 s on 16 vCPUs (AMD EPYC).", "r²SCAN single point with band energies (8 atoms, 7×7×7 k-mesh, bands at 222 k-points): 9 s on 16 vCPUs (AMD EPYC).", "r²SCAN single point with density of states (8 atoms, 128 k-points, 1,024-point k-mesh for the density of states): 10 s on 16 vCPUs (AMD EPYC).", "r²SCAN+SOC single point with density of states (8 atoms, 128 k-points, 1,024-point k-mesh for the density of states): 26 s on 16 vCPUs (AMD EPYC).", "Together these used 20 vCPU-minutes."]}}